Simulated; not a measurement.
{"formula": "NaH2As3O9", "space_group": "P-1", "property": "orbital make-up of the electronic states", "method": {"name": "r²SCAN, with Löwdin's projections of the states", "program": "our DFT code", "known_error": "In our tests on 61 crystals, our DFT code and VASP agreed within 0.05 eV on a centre and 1 point on a share nine times in ten, but another choice of orbitals often changes a share by 10 to 60% of itself, and typically moves a centre by 0.1 eV, or by 0.3 for an early metal's d and 0.7 for a metal's p."}, "notes": ["Our DFT code projects the states on free atoms' orbitals, made orthogonal by Löwdin's method, and our own script averages over energy, so counts and shares are approximate.", "A shell's centre is the mean energy of the middle 80% of its filled states, over all its element's atoms, and its marks are the means around their 10% and 90% points. Its count includes its share of the bonds, so a formally empty shell has one too.", "What a shell has below the lowest energy that is counted, as in the 2s bands of N, O and F, is left out, so its count can be short.", "Energies are from the valence-band top, and states are counted down to −12 eV, or −17 for As 4s. A shell may have gaps between its marks, so its centre is a mean and needn't be a level. Weight in a distant band can pull a mark far out, and the centre too.", "The shares of the highest filled and the lowest empty state are means over any states that are degenerate with them. Those within 0.3 eV can differ, since a flatter band nearby can outweigh that state.", "The rest of the states lies in shells that aren't named, such as most elements' outer s, or in no orbital, as between the atoms. Most metals' empty p shells aren't projected on, so their neighbours' counts and shares take in part of that weight.", "The remaining notes are on the crystal's structure and ground state.", "The gap in r²SCAN is typically 20 to 30% too narrow, by our tests."], "values": {"filled_shells": {"H 1s": {"electrons_per_atom": 0.3, "centre_eV": -6.45, "lower_mark_eV": -9.2, "upper_mark_eV": -3.9}, "As 4s": {"electrons_per_atom": 0.6, "centre_eV": -9.11, "lower_mark_eV": -11.1, "upper_mark_eV": -5.5}, "As 4p": {"electrons_per_atom": 1.2, "centre_eV": -5.01, "lower_mark_eV": -8.0, "upper_mark_eV": -2.3}, "O 2p": {"electrons_per_atom": 4.9, "centre_eV": -2.41, "lower_mark_eV": -6.7, "upper_mark_eV": -0.3}}, "shares_within_0.3_eV_of_the_valence_band_top_percent": {"O 2p": 98, "As 4p": 1, "the rest": 1}, "shares_within_0.3_eV_of_the_conduction_band_bottom_percent": {"As 4s": 36, "O 2p": 29, "H 1s": 3, "As 4p": 2, "the rest": 30}, "shares_of_the_highest_filled_state_percent": {"O 2p": 98, "As 4p": 1, "the rest": 1}, "shares_of_the_lowest_empty_state_percent": {"As 4s": 35, "O 2p": 26, "H 1s": 3, "As 4p": 2, "the rest": 34}}, "structure": {"cell": {"a": 7.203, "b": 7.581, "c": 7.862, "alpha": 110.04, "beta": 107.28, "gamma": 106.3}, "sites": [["Na", "2i", 0.1826, 0.1796, 0.4578], ["H", "2i", 0.1315, 0.8073, 0.8867], ["H", "2i", 0.3748, 0.6368, 0.5765], ["As", "2i", 0.134, 0.6545, 0.333], ["As", "2i", 0.3115, 0.1624, 0.0477], ["As", "2i", 0.3462, 0.5648, 0.0235], ["O", "2i", 0.1029, 0.5567, 0.8543], ["O", "2i", 0.1053, 0.859, 0.4528], ["O", "2i", 0.1058, 0.9234, 0.8722], ["O", "2i", 0.184, 0.3145, 0.0023], ["O", "2i", 0.2219, 0.5352, 0.4688], ["O", "2i", 0.317, 0.7177, 0.2392], ["O", "2i", 0.3945, 0.1985, 0.2799], ["O", "2i", 0.4078, 0.4311, 0.8186], ["O", "2i", 0.4916, 0.8159, 0.0364]], "relaxed_in": "r²SCAN", "starting_structure": "a measured one from the Crystallography Open Database"}, "ground_state": {"method": "r²SCAN", "program": "our DFT code", "energy_above_hull_meV_per_atom": 0, "magnetic_order": "none"}, "run_times": {"this_property": ["Our DFT code, r²SCAN single point with density of states (30 atoms, 4×4×4 k-mesh, 9×9×9 k-mesh for the density of states): 89 s on 16 vCPUs (AMD EPYC)."]}}